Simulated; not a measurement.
{"formula": "BaO2", "space_group": "C2/c", "property": "electronic permittivity and Born charges", "method": {"name": "HSE06 perturbation theory, with the ions held, on the structure from r²SCAN", "program": "dft", "known_error": "In our tests of HSE06 on 19 crystals without moments, the electronic permittivity was typically 2% from the measured one, and at worst 35% too low."}, "notes": ["The indices and the reflectance, at normal incidence, hold well below the gap and above the vibrations, and the polarisability is by Clausius and Mossotti's relation. A single permittivity is a mean over directions, and the single index and the reflectance follow from the mean electronic permittivity. The principal indices are listed lowest first, and the birefringence is their spread.", "Tensors have x along a and y in the plane of a and b, and a Born tensor is that of the atom at its site's listed position, with a row for each direction of the field.", "The structure's stability wasn't tested in HSE06.", "The remaining notes are on the crystal's structure and ground state.", "The gap in r²SCAN is typically 20 to 30% too narrow, by our tests."], "structure": {"cell": {"a": 6.978, "b": 4.308, "c": 6.764, "beta": 101.95}, "sites": [["Ba", "4e", 0, 0.1712, 0.25], ["O", "8f", 0.1882, 0.371, 0.9433]], "relaxed_in": "r²SCAN", "starting_structure": "a calculated one from the Alexandria database"}, "values": {"electronic_permittivity": 3.33, "refractive_index": 1.82, "principal_refractive_indices": [1.794, 1.832, 1.846], "birefringence": 0.052, "reflectance_below_the_gap": 0.085, "electronic_polarisability_Å3_per_formula_unit": 5.19, "electronic_permittivity_tensor": [[3.28, 0, 0.07], [0, 3.41, 0], [0.07, 0, 3.3]], "born_charges_e": [{"site": "Ba", "mean": 2.87, "tensor": [[2.92, 0, -0.05], [0, 2.91, 0], [-0.04, 0, 2.77]]}, {"site": "O", "mean": -1.43, "tensor": [[-1.46, 0.01, 0.03], [0, -1.46, 0.01], [0.02, 0.12, -1.39]]}]}, "measured": ["Measured on BaO2 (I4/mmm): refractive index 1.775 (at 589 nm, middle principal value).", "Measured on BaO2 (I4/mmm): refractive index 1.85 (at 589 nm, greatest principal value)."], "ground_state": {"method": "r²SCAN", "program": "dft", "energy_above_hull_meV_per_atom": 32, "magnetic_order": "none"}, "notes_on_the_results": {"notes": ["The remaining notes are on the crystal's structure and ground state.", "The crystal lies 32 meV per atom above another structure of this formula, a measured one (COD 9013413) in space group I4/mmm."]}, "run_times": {"this_property": ["HSE06 single point (6 atoms, 30 k-points): 7 s on 16 vCPUs (AMD EPYC).", "HSE06 DFPT permittivity and Born charges with their ground state (6 atoms, 30 k-points, 96-point k-mesh for the field's response in a reduced basis, 864-point k-mesh for the sum of the electric susceptibility, 18-point k-mesh for the exact exchange in that response): 20 min on 32 vCPUs (AMD EPYC).", "Together these used 11 vCPU-hours."]}}